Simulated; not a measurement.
{"fragment": "Cl", "formula": "Cl", "covered_by": "AlCl*, 5 in the cell, or 4.8 a nm²", "face": "Ir(111)", "about": "Part of a network of reactions for the thermal atomic layer deposition of Ir on itself. The slab was cut from the crystal at rev-vdW-DF2's lattice (a = 3.859 Å), and is 11.1 Å thick, with its lowest 67% of atoms held. In rev-vdW-DF2's tests of this slab with Cl, CO and an adatom, a finer k-mesh than the energies' moved an energy of adsorption by up to 0.02 eV (1.0%), a wider cell (where the site was the same) by 0.05 eV (2.3%), and more held layers by 0.06 eV (2.9%), where the percentages are of those energies' mean size.", "method": "Plane-wave PAW DFT in our DFT code. rev-vdW-DF2 made the structures and vibrations, from starts that learned potentials proposed, and r²SCAN+rVV10, optB88-vdW and RPBE are single points on those structures. optB88-vdW is close kin to rev-vdW-DF2, so their agreement shows little. RPBE has no dispersion, so it binds large fragments too weakly, to the slab and to each other. A star marks what is adsorbed. Energies are electronic, with no zero-point energy unless they say so. PET-MAD ran with D3 dispersion. The slab is Ir96, with its lowest 64 atoms held, in a cell of 1.03 nm² by 27.5 Å, with a dipole correction. Its k-mesh is 2×2 shifted for structures and 3×3 shifted for energies, which are extrapolated from a Gaussian smearing of 0.2 eV. Each energy had a search for lower electronic states. rev-vdW-DF2's also tested for a magnet, and the other methods have spin only where it found one. In a bond or a structure the slab's atoms are marked (s) and the layer's (l), and z is from the slab's highest atom under the layer alone. Atoms count as bonded within 1.22 times the sum of their covalent radii plus 0.1 Å, and hollows of different stacking aren't told apart. Wavenumbers are with the slab held still, so by the reduced mass the stretch of a bond to one of its atoms is too low, by up to about half where that atom is much the lighter. The layer is held still too, so the stretch of a heavy atom's bond to one of its light atoms can be several times too low. The layer's copies are spectators, and whatever the equation names is added to them. Every structure has that same count, which stay whole on the slab but are arranged anew, and its energy is taken against the layer alone, as its own search arranged it, which needn't be the lowest way. What is added can squeeze the spectators into the rest of a small cell, which can cost more than on a wide face at this coverage. Only a metal atom that is added, bare or in a complex, may bond to spectators, and not if one of its ligands is their like. Any other bond to one counts as another species, and so as another step. Whether such a layer would form, or last at a process's temperature, isn't tested here.", "the_layer_alone_in_rev-vdW-DF2": {"copies_by_their_bonds": {"Al to 3 Ir": 5}, "contacts_of_bonding_length_between_copies": {"Al–Al": 4, "Al–Cl": 4}}, "known_errors": ["Against 9 binding energies of H, O and small molecules on Ru, Rh and Ir, derived from measurements, the mean absolute error was 0.33 eV (29% of the mean size) in rev-vdW-DF2, 0.49 (43%) in r²SCAN+rVV10, 0.33 (29%) in optB88-vdW and 0.29 (25%) in RPBE. In rev-vdW-DF2, all of them were too strong. RPBE's error is mostly that of NH₃ and two alkanes, which it binds too weakly or not at all. In rev-vdW-DF2, 7 differences between them of over 0.2 eV (0.61 on average) were 25% off, and 100% had the right sign. So rev-vdW-DF2 missed our pass mark (0.2 eV and 25%, with differences under 50% off and 85% right in sign). Trends between faces are barely tested. No measured case had a halogen, a precursor or a large ligand, or was on Mo or a compound.", "That check is of clean faces. Among spectators only two values were checked, water's binding among O on Ru and CO's barrier to burning among O on Rh (with 0.44 of a layer, against the measured 0.5), and the mean absolute error was 0.18 eV (20% of the mean size) in rev-vdW-DF2, 0.33 (37%) in r²SCAN+rVV10, 0.18 (21%) in optB88-vdW and 0.27 (30%) in RPBE. These are too few for a pass.", "A lower arrangement may exist. A fragment that is no step's reactant has seldom had such a start.", "Of 161 random states and tops on covered faces, a search twice as long from another seed found one lower by over 0.1 eV for 29 (18%), by 1.12 eV at most, and only a higher one for 25. It found one for 1 of the 2 that had none.", "In 14 random cases with no spin in the narrower cells, VASP's r²SCAN+rVV10 gave the saddles' heights over their two ends within 0.008 eV of this program's on average (1.0% of their mean size), and 0.04 eV at worst."], "search": "The learned potential PET-MAD relaxed 72 starts, and then 32 changes to the lowest. Some were set aside, as it bonded to a spectator (18 starts). Another learned potential relaxed the lowest again. DFT relaxed 5 of the proposed structures.", "reaction": "Cl(g) → Cl*", "its_energy_eV": {"covered": {"rev-vdW-DF2": -3.03, "r²SCAN+rVV10": -3.16, "optB88-vdW": -2.97, "RPBE": -2.36, "range": "0.80 eV, 28% of their mean size (0.19 eV without RPBE)", "signs": "agree"}, "clean": {"rev-vdW-DF2": -3.22, "r²SCAN+rVV10": -3.4, "optB88-vdW": -3.12, "RPBE": -2.56}}, "rise_from_the_clean_face_eV": {"rev-vdW-DF2": 0.19, "r²SCAN+rVV10": 0.24, "optB88-vdW": 0.14, "RPBE": 0.21, "range": "0.10 eV, 51% of their mean size (0.10 eV without RPBE)", "signs": "agree"}, "in_rev-vdW-DF2": {"bonded": "Cl to 2 Ir", "bonded_on_the_clean_face": "Cl to 3 Ir", "bonds_to_the_slab_Å": {"Cl1–Ir(s)": [2.48, 2.48]}, "bader_charge_e": -0.37, "work_function_eV": {"the_layer_alone": 5.12, "with_it": 5.11}, "wavenumbers_cm-1": "46 117 221", "to_the_nearest_spectators_Å": ["Cl1–Al(l) 4.31", "Cl1–Al(l) 4.41", "Cl1–Al(l) 4.56"], "structure_Å": "Cl1 0.00 0.00 1.91; Ir(s) -0.45 -1.30 -0.15; Ir(s) 0.90 1.07 -0.14; Al(l) 3.46 2.56 1.85; Al(l) 0.92 4.31 1.82; Al(l) -4.50 -0.70 1.76"}, "run_times": ["a search for a fragment's layers with the learned potential PET-MAD (128 atoms): 3,060 s on 16 vCPUs (AMD EPYC).", "anneals by molecular dynamics, and relaxations with a learned potential, and not DFT (106 atoms): 106 s on one shared H100.", "relaxations with a learned potential, and not DFT, 2 runs (106 to 107 atoms): 1 to 2 s each on one shared H100.", "rev-vdW-DF2 relaxation of a slab in our DFT code, 9 runs (106 to 107 atoms): 88 to 341 s each on 16 vCPUs (AMD EPYC, Intel Xeon).", "rev-vdW-DF2 single point on a slab in our DFT code, with a search for lower electronic states, 5 runs (106 to 107 atoms): 88 to 739 s each on 16 vCPUs (AMD EPYC, Intel Xeon).", "a search for a fragment's poses with the learned potential PET-MAD (97 atoms): 55 s on 16 vCPUs (AMD EPYC).", "a search for a fragment's poses among spectators with the learned potential PET-MAD (107 atoms): 585 s on 16 vCPUs (Intel Xeon).", "r²SCAN+rVV10 single point on a slab in our DFT code, with a search for lower electronic states, 2 runs (106 to 107 atoms): 352 to 382 s each on 16 vCPUs (AMD EPYC, Intel Xeon).", "optB88-vdW single point on a slab in our DFT code, with a search for lower electronic states, 2 runs (106 to 107 atoms): 92 to 108 s each on 16 vCPUs (AMD EPYC, Intel Xeon).", "RPBE single point on a slab in our DFT code, with a search for lower electronic states, 2 runs (106 to 107 atoms): 74 to 97 s each on 16 vCPUs (AMD EPYC, Intel Xeon).", "rev-vdW-DF2 force constants of an adsorbate by finite differences in our DFT code (107 atoms): 503 s on 16 vCPUs (Intel Xeon)."]}